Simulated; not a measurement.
{"formula": "Li3NpS4", "space_group": "P2/c", "property": "effective masses", "method": {"name": "r²SCAN without spin–orbit coupling or phonons, as the bare bands' conductivity masses, averaged over each edge's carriers at 300 K", "program": "The DFT code and BoltzTraP2 26.3.1"}, "notes": ["A carrier's mass is the harmonic mean over directions.", "The distance to the next band is the least at one k-point, among the states within 0.1 eV of the edge.", "The moments are held in their order, which a real crystal may have lost at 300 K. Another order, even of nearly the same energy, can halve or double a heavy mass.", "Values are capped at 50 mₑ. A heavier mass is only rough, and the interpolation's noise can make it far too light.", "In reality an actinide's 5f bands are much changed by spin–orbit coupling and by correlation, which are left out, so the figures for any edge that is made of them are only a rough guide.", "The remaining notes are on the crystal's structure and ground state.", "A partly filled 5f shell has several states in r²SCAN, and a calculation can end in one that is up to 0.1 eV per atom above the lowest, with another gap and another ranking of the magnetic orders.", "The ground state's moments on neptunium are the spins alone, without the orbital moments that spin–orbit coupling brings. The real moments on neptunium, and their order, may be quite different, or they may vanish.", "r²SCAN puts the filled 5f levels of neptunium too high and the empty ones too low, so the real gap may be much wider than r²SCAN's.", "With spin–orbit coupling a gap in r²SCAN is usually too narrow, so it needn't be nearer the real one than the gap without.", "r²SCAN can choose the wrong magnetic order, or give one to a crystal that really has none."], "caution": "Some of these results are doubtful; see the notes after them.", "values": {"electron_mass_mₑ": 6.3, "electron_masses_by_direction_mₑ": {"along c": 3.8, "along b": 4.8, "normal to the bc plane": "over 50"}, "electron_density_of_states_mass_mₑ": 9.0, "effective_density_of_conduction_states_at_300_K_per_cm3": 6.8e+20, "distance_to_the_next_conduction_band_of_its_spin_eV": 0.0, "hole_mass_mₑ": 3.2, "hole_masses_by_direction_mₑ": {"along b": 1.8, "along c": 2.7, "normal to the bc plane": 38}, "hole_density_of_states_mass_mₑ": 4.2, "effective_density_of_valence_states_at_300_K_per_cm3": 2.1e+20, "distance_to_the_next_valence_band_of_its_spin_eV": 0.23}, "structure": {"cell": {"a": 6.459, "b": 7.55, "c": 6.606, "beta": 110.25}, "sites": [["Li", "2e", 0, 0.1047, 0.25], ["Li", "2e", 0, 0.641, 0.25], ["Li", "2f", 0.5, 0.8827, 0.25], ["Np", "2f", 0.5, 0.3581, 0.25], ["S", "4g", 0.2469, 0.1273, 0.0119], ["S", "4g", 0.2624, 0.3862, 0.5005]], "relaxed_in": "r²SCAN", "starting_structure": "a calculated one from the Alexandria database"}, "ground_state": {"method": "r²SCAN", "program": "dft", "energy_above_hull_meV_per_atom": 42, "magnetic_order": "antiferromagnetic"}, "notes_on_the_results": {"notes": ["Electrons: 3.84 mₑ along c, 4.78 along b and 250 normal to the bc plane, with a harmonic mean of 6.34. Their density-of-states mass, with all bands and valleys, is 8.99 mₑ. At the edge's own wavevector, the next band of its spin lies 0.11 eV higher. Among the states within 0.1 eV of the edge, that vertical distance falls to zero.", "HSE06 puts a band edge in another valley, so the masses may differ from these.", "The magnetic cell is twice as large as the crystal's primitive cell. That folds the bands, so the next band can be the same one, brought from another wavevector."], "on_the_method": {"known_error": "We have no test on magnets or on bands as narrow as its electrons' and holes', whose masses depend strongly on the functional, and whose real carriers often hop as small polarons."}}, "run_times": {"this_property": ["r²SCAN single point with band energies, 7 runs (32 atoms, 72 k-points, spin-polarised): from 35 s (bands at 19 k-points) to 7.7 min (bands at 320 k-points) on 16 vCPUs, summing to 19 min.", "BoltzTraP2, band interpolation and Boltzmann transport (32 atoms, 18 bands, 494 irreducible k-points): 17 s on 4 vCPUs (AMD EPYC).", "Together these used 5.0 vCPU-hours."]}}